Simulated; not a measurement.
{"formula": "In(SeO3)Cl", "space_group": "Pbca", "property": "spin–orbit splittings at the band edges", "method": {"name": "r²SCAN with spin–orbit coupling", "program": "dft", "known_error": "In our tests on 11 semiconductors with no atom heavier than tellurium, r²SCAN's split-off energies were typically 5% under the measured ones (in Carrier and Wei, arXiv:cond-mat/0403409), while its gaps are usually too narrow, and its spin splittings have had only one test against measurement (Sakano et al., arXiv:1205.3005)."}, "notes": ["The bands, and so the gap, were made self-consistent with spin–orbit coupling, with no atom moved.", "The crystal has an inversion, which with time reversal keeps every level twofold, so no band's spins are split.", "Coordinates of k are in the reciprocal axes of the conventional cell.", "The remaining notes are on the crystal's structure and ground state.", "The gap in r²SCAN+rVV10 is typically 20 to 30% too narrow, by our tests."], "structure": {"cell": {"a": 7.052, "b": 16.077, "c": 7.061}, "sites": [["In", "8c", 0.0839, 0.1537, 0.2492], ["Se", "8c", 0.1692, 0.6585, 0.6848], ["Cl", "8c", 0.1675, 0.5426, 0.1914], ["O", "8c", -0.0246, 0.6513, 0.5457], ["O", "8c", 0.1365, 0.1562, 0.5451], ["O", "8c", 0.1657, 0.732, 0.219]], "relaxed_in": "r²SCAN+rVV10", "starting_structure": "a calculated one from the Materials Project"}, "values": {"r²SCAN_gap_without_the_coupling_eV": 4.09, "r²SCAN_gap_with_the_coupling_eV": 4.09, "valence_top_at": "Γ", "conduction_bottom_at": "near k = (0, 0.25, 0)", "valence_spin_splitting_meV": 0, "valence_spin_splitting_coefficient_α_eV_Å": 0, "conduction_spin_splitting_meV": 0, "conduction_spin_splitting_coefficient_α_eV_Å": 0}, "ground_state": {"method": "r²SCAN+rVV10", "program": "dft", "energy_above_hull_meV_per_atom": 0, "magnetic_order": "none"}, "notes_on_the_results": {"notes": ["Without the coupling, neither edge is a threefold level that lies clear of the other bands, so no split-off energy is given."]}, "run_times": {"this_property": ["r²SCAN single point (48 atoms, 18 k-points): 29 s on 4 vCPUs (AMD EPYC).", "r²SCAN single point (48 atoms, 60 k-points): 31 s on 16 vCPUs (AMD EPYC).", "r²SCAN single point with band energies, 2 runs (48 atoms, 18 k-points): 17 s (bands at 4 k-points) and 29 s (bands at 36 k-points) on 16 vCPUs (AMD EPYC).", "r²SCAN+SOC single point with band energies (48 atoms, 18 k-points, with a search for the band edges over many further k-points): 54 s on 16 vCPUs (AMD EPYC).", "Together these used 37 vCPU-minutes."]}}